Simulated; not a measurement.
{"formula": "Ag", "space_group": "Fm-3m", "property": "the elastic constants, and the bulk, shear and Young's moduli", "method": {"name": "small strains, starting from the crystal as relaxed in optB86b-vdW", "program": "VASP 6.6.1", "run_in": "optB86b-vdW", "as_run": ["VASP strained the relaxed crystal, in optB86b-vdW."], "in_general": "The cell is strained slightly along each independent direction, its atoms are relaxed, and the elastic constants are read from the stresses, in the ground state's own method and magnetic order. The moduli are Hill's means for a dense polycrystal at 0 K. They say how a perfect crystal gives at first, and nothing of when it yields or breaks. Our DFT code, VASP or ABINIT gives the forces and stresses, and our own scripts fit the constants to them. Outside our DFT code they also relax the atoms, and they correct VASP's stress for its cutoff."}, "notes": ["VASP strained the relaxed crystal, in optB86b-vdW."], "structure": {"cell": {"a": 4.094}, "sites": [["Ag", "4a", 0, 0, 0]], "relaxed_in": "optB86b-vdW", "starting_structure": "a measured one from the Crystallography Open Database"}, "values": {"bulk_modulus_in_GPa": 107, "shear_modulus_in_GPa": 31, "Young's_modulus_in_GPa": 86}, "notes_on_the_results": {"notes": ["Elastic constants in GPa (atoms relaxed under strains of about 2%): C₁₁ = 129, C₁₂ = 95.9, C₄₄ = 48.1.", "A polycrystal, by Hill's mean: bulk modulus 107 GPa, shear modulus 31.5 GPa, Young's modulus 86.0 GPa, Poisson's ratio 0.37."]}, "run_times": {"this_calculation": ["The learned potential PET-OMat, finite-difference Hessian to precondition DFT's relaxation, 2 runs (1 atom): 1 s each on 4 vCPUs (AMD EPYC).", "VASP, optB86b-vdW relaxation in a fixed cell for the elastic constants, 2 runs (1 atom, 28×28×28 k-mesh, 1 step): 1.8 to 3.6 min each on 16 vCPUs (AMD EPYC).", "Together these used 86 vCPU-minutes."]}}